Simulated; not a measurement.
{"formula": "Ce2SbO2", "space_group": "I4/mmm", "property": "magnetic ordering temperature, exchange couplings and magnons", "method": {"name": "r²SCAN linear response, with a classical Monte Carlo", "program": "The DFT code and UppASD 6.0.2", "known_error": "Our tests had too few crystals with such spins to give its error, but a weak ferromagnet's temperature can be over ten times too high."}, "notes": ["These values belong to the calculated collinear order, which may well not be the real one, and another order would have others.", "The spins are turned slightly, with all the electrons free to relax, and the energy is mapped on E = −Σ J e·e over pairs of unit vectors, so a positive J favours parallel spins.", "The response is on a k-mesh of 560 points, with 112 empty bands and a smearing of 0.1 eV.", "The Curie–Weiss temperature is much rougher than an ordering temperature, and can have the wrong sign where couplings compete.", "The remaining notes are on the crystal's structure and ground state.", "r²SCAN leaves the 4f electron of trivalent Ce at the Fermi level, which can make an insulator a metal. A partly filled 4f shell has several states in r²SCAN, and a calculation can end in one that is up to 0.1 eV per atom above the lowest.", "Without a U, r²SCAN can turn an insulating oxide or halide with moments into a metal.", "r²SCAN can give a metal moments that are too large, or that the real one lacks, and can choose the wrong order."], "caution": "Some of these results are doubtful; see the notes after them.", "values": {"curie_temperature_K": null}, "structure": {"cell": {"a": 3.99, "c": 13.073}, "sites": [["Ce", "4e", 0, 0, 0.3431], ["Sb", "2a", 0, 0, 0], ["O", "4d", 0, 0.5, 0.25]], "relaxed_in": "r²SCAN", "starting_structure": "a calculated one from the Materials Project"}, "ground_state": {"method": "r²SCAN", "program": "dft", "energy_above_hull_meV_per_atom": 0, "magnetic_order": "ferromagnetic", "kind_of_order_is_decided_in_this_method": false}, "notes_on_the_results": {"notes": ["Because of the f moments of Ce, none of the figures below is given as a value.", "An oxide or a halide without a gap is often a false metal, whose couplings can be far from the real crystal's.", "In this calculation it is a metal. Its spins are Ce 0.78 μB, with what they induce around them. Spin–orbit coupling is left out, and the functional describes the f moments of Ce badly, so what follows may be far from the truth.", "The chief couplings in meV, each with the first atom's number of such neighbours: Ce–Ce +2.52 (2 at 3.73 Å), +1.00 (2 at 3.73 Å), +0.83 (4 at 3.99 Å), +6.77 (1 at 4.10 Å), +0.29 (4 at 5.64 Å), +1.44 (1 at 5.72 Å), +0.43 (2 at 5.72 Å), +0.01 (1 at 5.72 Å), −0.18 (2 at 6.98 Å), +0.02 (2 at 6.98 Å).", "All of one atom's couplings add up to: Ce +21.4 meV. The model fades them out between 7 and 14 Å, and each sum is of the faded ones, though the chief couplings are given whole. Pairs that the crystal's symmetry relates have different couplings in this order, which no Heisenberg model on a rigid lattice would give. One cause may be that the order strains the cell, so that the pairs' lengths differ from those listed by up to 0.12 Å. The couplings are therefore averaged for all but the magnons, and then add up to: Ce +21.4 meV.", "In the model this order is stable against every small turn, so no spiral, canting or other order lies lower.", "In a classical Monte Carlo (UppASD) it orders at 65 K, against 83 K in mean field. Moments this small change their size as they turn, which the model leaves out, so the temperatures may be wrong by a factor of two or more. The Curie–Weiss temperature is +83 K.", "Magnons, by UppASD's linear spin-wave theory without anisotropy: their band is 85 meV wide, and the stiffness D of ħω = Dq² is 174 meV Å², the geometric mean of three principal values that run from 140 to 240. That is an exchange stiffness A of 1.0 pJ/m. The higher magnons would be broadened by the electrons' spin flips.", "The remaining notes are on the crystal's structure and ground state.", "The magnetic order is undecided, since an order that lay near or below parallel spins in rougher runs has no final run on this structure.", "A distortion to a lower symmetry strains the crystal by up to 1.5% and shifts atoms by up to 0.03 Å, which is averaged out in the structure that is given."]}, "run_times": {"this_property": ["r²SCAN single point (10 atoms, 80 k-points, spin-polarised, light settings): 49 s on 4 vCPUs (AMD EPYC).", "r²SCAN single point with exchange couplings (10 atoms, 560 k-points, spin-polarised): 46 min on 16 vCPUs (AMD EPYC).", "UppASD, classical Heisenberg Monte Carlo temperature scan with the model's ground state and spin waves (4 spins and 432 couplings per cell, supercells of some thousands of spins): 28 s on 16 vCPUs (AMD EPYC).", "Together these used 13 vCPU-hours."]}}